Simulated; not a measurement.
{"formula": "Ca3CdON2", "space_group": "P4/mmm", "property": "relaxed structure and formation energy", "method": {"name": "r²SCAN", "program": "dft", "known_error": "On compounds other than oxides and halides in our tests, it missed measured formation enthalpies by 0.06 eV per atom and volumes by 1.6% on average. Its competing phases and elements may have used any of our builds. Put on one zero, their energies agreed within 0.13 meV per atom in nine of ten, but about one magnetic run in fifty ended in another state."}, "notes": ["A learned potential took the relaxation's first steps, and DFT finished it. No distortion of lower symmetry was looked for, except any that an order of spins or orbitals brings, so the crystal may be unstable against one.", "The hull is built from a list of measured and predicted phases of these elements, in the same method. Most of those were relaxed by a learned potential and then loosely by DFT, which in a few left the potential's cell as it was.", "A label such as Ca1 counts that element's sites, in the structure's order.", "The formation energy is relative to fcc Ca, hcp Cd, O₂ molecules and N₂ molecules.", "Our list of phases has no other structure of this formula, so none was compared."], "caution": "Some of these results are doubtful; see the notes after them.", "values": {"formation_energy_eV_per_atom": -1.396, "energy_above_hull_meV_per_atom": 15, "cohesive_energy_eV_per_atom": 4.22, "band_gap_eV": 0.12, "gap_is_direct": false, "least_direct_gap_eV": 1.12, "density_g_per_cm3": 4.08, "volume_Å3_per_atom": 16.09, "magnetic_order": "none", "dimensions_of_bonding": 3, "is_polar": false, "nearest_neighbours_Å": {"Cd–N": 2.06, "Ca–O": 2.28, "Ca–N": 2.47}, "neighbours": {"Ca1": "2 N at 2.47 Å and 4 O at 2.49 Å [CaN₂O₄ octahedron]", "Ca2": "1 O at 2.28 Å and 4 N at 2.50 Å [CaON₄ square pyramid]", "Cd": "2 N at 2.06 Å (180° apart)", "O": "6 Ca (2 at 2.28 and 4 at 2.49 Å)", "N": "1 Cd at 2.06 Å and 5 Ca (1 at 2.47 and 4 at 2.50 Å)"}, "shortest_distances_of_other_pairs_Å": {"Ca–Cd": 3.36, "Ca–Ca": 3.38, "Cd–Cd": 3.53}, "lowest_mixture_of_other_formulas": [{"formula": "CaN", "space_group": "C2/m", "share_of_atoms": 0.519, "formation_energy_eV_per_atom": -0.856, "structure_is_by_analogy": true}, {"formula": "CaO", "space_group": "Fm-3m", "share_of_atoms": 0.286, "formation_energy_eV_per_atom": -3.219, "structure_is_from": "the Materials Project"}, {"formula": "CaCd11", "space_group": "Pm-3m", "share_of_atoms": 0.156, "formation_energy_eV_per_atom": -0.139, "structure_is_by_analogy": true}, {"formula": "CaN2", "space_group": "I4/mmm", "share_of_atoms": 0.039, "formation_energy_eV_per_atom": -0.648, "structure_is_from": "the Materials Project"}], "energy_above_that_mixture_meV_per_atom": 15}, "structure": {"cell": {"a": 3.526, "c": 9.059}, "sites": [["Ca", "1a", 0, 0, 0], ["Ca", "2h", 0.5, 0.5, 0.252], ["Cd", "1b", 0, 0, 0.5], ["O", "1c", 0.5, 0.5, 0], ["N", "2g", 0, 0, 0.2727]], "relaxed_in": "r²SCAN", "before_relaxation": {"source": "a calculated one, made by putting other elements into a structure from the Materials Project or the Crystallography Open Database and relaxing it with the learned potential PET-OMat", "space_group": "P4/mmm", "cell": {"a": 3.558, "c": 9.143}, "sites": [["Ca", "1a", 0, 0, 0], ["Ca", "2h", 0.5, 0.5, 0.2522], ["Cd", "1b", 0, 0, 0.5], ["O", "1c", 0.5, 0.5, 0], ["N", "2g", 0, 0, 0.2718]]}}, "notes_on_the_results": {"notes": ["With a gap as narrow as this crystal's, r²SCAN can put the wrong valley lowest, as it does in Ge.", "Through its 4 O and 2 N, Ca1 shares edges with 12 Ca, and corners with 4 Ca (Ca–O–Ca 180°). Through its 1 O and 4 N, Ca2 shares edges with 8 Ca, and corners with 5 Ca (Ca–O/N–Ca 171 to 180°). That count leaves out Cd.", "No moments survive from a start with parallel spins.", "The band gap is indirect, from Z to R. The least direct gap lies at R.", "In r²SCAN, a gap as narrow as this crystal's is often half the real one, or less."]}, "run_times": {"relaxation_and_ground_state": ["The learned potential PET-MAD, first guess at the structure, which DFT may not use (7 atoms): 9 s on 4 vCPUs (Intel Xeon).", "r²SCAN single point, 5 runs (7 atoms): from 5 s (100 k-points, light settings) to 10 s (324 k-points) on 4 vCPUs (Intel Xeon), summing to 37 s.", "r²SCAN relaxation (7 atoms, 192 k-points, 5 steps): 10 s on 4 vCPUs (Intel Xeon).", "r²SCAN single point with band energies, 3 runs (7 atoms, 196 k-points): from 9 s (bands at 10 k-points) to 13 s (bands at 122 k-points) on 4 vCPUs (Intel Xeon), summing to 32 s.", "Together these used 5.9 vCPU-minutes."]}}